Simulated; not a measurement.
{"formula": "CaMnSiO4", "space_group": "Pnma", "property": "phonon spectrum", "method": {"name": "harmonic phonons by finite displacements in r²SCAN+U", "program": "The DFT code for the forces and phonopy 4.13 for the interpolation, with our own scripts for the force constants and sums", "known_error": "In our tests of r²SCAN on magnetic insulators, mostly with a U, the highest optical frequency at Γ, without any longitudinal shift, was typically 1% from the measured one and at worst 35% (17 crystals), and the entropy, which lacks the spins' part, up to 22% too low (4)."}, "notes": ["The force constants are from frozen waves at 8 distinct wavevectors, on a superlattice that is at least 9 Å across.", "The LO–TO splitting is from Born charges and ε∞ found by perturbation theory with PBEsol+U, on the crystal as relaxed in PBEsol+U, with a U of 3.9 eV on Mn, so the longitudinal modes and the highest frequency are less sure than the rest.", "The optical frequencies at Γ are without the shift of the longitudinal modes.", "On a superlattice under 10 Å across the displacements may be off by 5% or more, since it has few of the long waves on which they rest.", "The sums over the modes are given whether or not the crystal survives to each temperature, and leave out anharmonicity, thermal expansion and the spins' part.", "An instability between the calculated wavevectors could be missed, as could a weak one to a uniform strain.", "The Debye temperature is that of a Debye spectrum with the same mean frequency, and can lie far from the usual one, which rests on the sound waves.", "The dispersion's lines are in the reciprocal axes of the conventional cell, and run from Γ up to the wave that doubles the primitive cell. A point with * is interpolated, which is least sure for the lowest branches, and can make a real mode imaginary. At ζ = 0 the longitudinal modes have their shift for that direction. On a superlattice under 10 Å across, a low mode with * can be off by half or more, as one was in our test of HfVGe.", "Wavevectors q are in the reciprocal axes of the conventional cell.", "The remaining notes are on the crystal's structure and ground state.", "In our tests on oxides of divalent Mn or Ni, the gap in r²SCAN with a U was mostly too narrow, by up to 1.8 eV.", "r²SCAN+U can choose the wrong magnetic order, or give one to a crystal that really has none."], "caution": "The crystal's structure or ground state is in some doubt; see the notes after the results.", "structure": {"cell": {"a": 11.163, "b": 6.514, "c": 4.927}, "sites": [["Ca", "4c", 0.2222, 0.25, 0.4815], ["Mn", "4a", 0, 0, 0], ["Si", "4c", 0.4125, 0.25, 0.9173], ["O", "4c", 0.0466, 0.25, 0.7274], ["O", "4c", 0.4159, 0.25, 0.2467], ["O", "8d", 0.1538, 0.5492, 0.2836]], "relaxed_in": "r²SCAN+U (U = 1.7 eV on Mn)", "starting_structure": "a calculated one from the Materials Project"}, "values": {"has_imaginary_modes": false, "highest_frequency_cm-1": 1017, "optical_frequencies_at_gamma_cm-1": [73, 102, 119, 120, 130, 131, 134, 134, 136, 163, 168, 169, 169, 189, 192, 194, 195, 201, 207, 222, 223, 230, 230, 247, 247, 249, 255, 264, 264, 264, 266, 275, 276, 281, 288, 290, 307, 309, 317, 319, 320, 331, 335, 338, 339, 382, 387, 393, 394, 411, 413, 427, 440, 473, 477, 501, 502, 515, 540, 544, 547, 549, 551, 559, 572, 810, 814, 816, 819, 843, 848, 854, 867, 875, 882, 893, 913, 930, 937, 937, 938], "highest_longitudinal_frequency_at_gamma_cm-1": 1017, "frequencies_at_zone_boundary_cm-1": {"q = (1/2, 0, 0)": [51, 51, 59, 59, 91, 91, 115, 115, 128, 128, 155, 155, 163, 163, 168, 168, 182, 182, 203, 203, 209, 209, 218, 218, 243, 243, 245, 245, 245, 245, 262, 262, 267, 267, 279, 279, 289, 289, 297, 297, 311, 311, 331, 331, 334, 334, 369, 369, 387, 387, 391, 391, 412, 412, 436, 436, 475, 475, 508, 508, 538, 538, 545, 545, 549, 549, 567, 567, 813, 813, 818, 818, 846, 846, 870, 870, 888, 888, 914, 914, 932, 932, 943, 943], "q = (0, 1/2, 0)": [89, 89, 99, 99, 107, 107, 120, 120, 129, 129, 142, 142, 163, 163, 166, 166, 186, 186, 209, 209, 213, 213, 227, 227, 230, 230, 250, 250, 255, 255, 267, 267, 269, 269, 275, 275, 294, 294, 301, 301, 302, 302, 309, 309, 317, 317, 346, 346, 393, 393, 401, 401, 414, 414, 427, 427, 494, 494, 510, 510, 538, 538, 544, 544, 555, 555, 557, 557, 813, 813, 819, 819, 842, 842, 844, 844, 918, 918, 922, 922, 933, 933, 941, 941], "q = (1/2, 1/2, 0)": [91, 91, 91, 91, 109, 109, 109, 109, 138, 138, 138, 138, 169, 169, 169, 169, 204, 204, 204, 204, 218, 218, 218, 218, 230, 230, 230, 230, 261, 261, 261, 261, 271, 271, 271, 271, 298, 298, 298, 298, 307, 307, 307, 307, 336, 336, 336, 336, 396, 396, 396, 396, 422, 422, 422, 422, 500, 500, 500, 500, 541, 541, 541, 541, 557, 557, 557, 557, 816, 816, 816, 816, 843, 843, 843, 843, 920, 920, 920, 920, 936, 936, 936, 936], "q = (0, 0, 1/2)": [93, 93, 105, 105, 109, 109, 128, 128, 133, 133, 145, 145, 147, 147, 176, 176, 186, 186, 189, 189, 208, 208, 212, 212, 221, 221, 226, 226, 237, 237, 237, 237, 247, 247, 258, 258, 277, 277, 301, 301, 316, 316, 320, 320, 328, 328, 349, 349, 400, 400, 420, 420, 445, 445, 465, 465, 490, 490, 495, 495, 505, 505, 522, 522, 550, 550, 569, 569, 815, 815, 822, 822, 852, 852, 865, 865, 875, 875, 881, 881, 951, 951, 1004, 1004], "q = (1/2, 0, 1/2)": [93, 93, 94, 94, 110, 110, 137, 137, 140, 140, 143, 143, 143, 143, 177, 177, 192, 192, 193, 193, 205, 205, 207, 207, 224, 224, 225, 225, 227, 227, 237, 237, 252, 252, 257, 257, 281, 281, 301, 301, 309, 309, 321, 321, 328, 328, 349, 349, 400, 400, 426, 426, 445, 445, 458, 458, 492, 492, 495, 495, 505, 505, 522, 522, 553, 553, 566, 566, 819, 819, 819, 819, 858, 858, 859, 859, 875, 875, 881, 881, 951, 951, 1004, 1004], "q = (1/2, 1/2, 1/2)": [101, 101, 101, 101, 136, 136, 136, 136, 147, 147, 147, 147, 164, 164, 164, 164, 182, 182, 182, 182, 203, 203, 203, 203, 230, 230, 230, 230, 247, 247, 247, 247, 256, 256, 256, 256, 285, 285, 285, 285, 312, 312, 312, 312, 324, 324, 324, 324, 434, 434, 434, 434, 448, 448, 448, 448, 492, 492, 492, 492, 508, 508, 508, 508, 556, 556, 556, 556, 820, 820, 820, 820, 852, 852, 852, 852, 894, 894, 894, 894, 971, 971, 971, 971], "q = (0, 1/2, 1/2)": [103, 103, 112, 112, 131, 131, 135, 135, 145, 145, 147, 147, 164, 164, 166, 166, 166, 166, 192, 192, 204, 204, 209, 209, 224, 224, 230, 230, 242, 242, 248, 248, 256, 256, 262, 262, 279, 279, 291, 291, 310, 310, 313, 313, 321, 321, 328, 328, 427, 427, 440, 440, 443, 443, 454, 454, 491, 491, 492, 492, 505, 505, 510, 510, 553, 553, 559, 559, 816, 816, 822, 822, 847, 847, 857, 857, 893, 893, 893, 893, 970, 970, 972, 972]}, "dispersion_cm-1": {"(ζ, 0, 0)": {"ζ = 0": [0, 0, 0, 73, 104, 119, 120, 130, 131, 133, 134, 136, 163, 168, 169, 181, 189, 192, 194, 196, 201, 207, 222, 223, 230, 231, 247, 247, 249, 255, 264, 264, 264, 266, 276, 281, 288, 290, 294, 307, 317, 319, 320, 331, 333, 335, 338, 382, 387, 389, 393, 394, 411, 413, 427, 445, 473, 477, 502, 515, 527, 540, 544, 547, 549, 551, 559, 572, 810, 815, 818, 819, 843, 848, 867, 875, 882, 893, 911, 913, 930, 937, 938, 944], "ζ = 1/4*": [27, 30, 47, 68, 88, 115, 118, 122, 128, 130, 146, 150, 156, 162, 176, 179, 182, 183, 203, 203, 204, 205, 220, 221, 233, 235, 246, 246, 248, 257, 261, 264, 266, 267, 277, 280, 289, 290, 295, 303, 308, 315, 328, 332, 332, 335, 350, 382, 384, 390, 391, 393, 411, 413, 430, 443, 474, 477, 504, 512, 532, 540, 544, 547, 547, 551, 562, 571, 811, 815, 818, 818, 844, 847, 868, 873, 884, 891, 912, 913, 931, 934, 941, 944], "ζ = 1/2": [51, 51, 59, 59, 91, 91, 115, 115, 128, 128, 155, 155, 163, 163, 168, 168, 182, 182, 203, 203, 209, 209, 218, 218, 243, 243, 245, 245, 245, 245, 262, 262, 267, 267, 279, 279, 289, 289, 297, 297, 311, 311, 331, 331, 334, 334, 369, 369, 387, 387, 391, 391, 412, 412, 436, 436, 475, 475, 508, 508, 538, 538, 545, 545, 549, 549, 567, 567, 813, 813, 818, 818, 846, 846, 870, 870, 888, 888, 914, 914, 932, 932, 943, 943]}, "(0, ζ, 0)": {"ζ = 0": [0, 0, 0, 73, 102, 119, 120, 130, 133, 134, 136, 136, 163, 168, 169, 169, 189, 194, 195, 198, 201, 207, 222, 223, 230, 230, 247, 249, 251, 255, 264, 264, 264, 266, 275, 281, 288, 290, 298, 307, 309, 317, 319, 320, 335, 338, 339, 379, 382, 387, 393, 394, 411, 417, 427, 440, 477, 501, 502, 515, 519, 540, 544, 547, 549, 551, 559, 572, 810, 814, 815, 819, 843, 848, 854, 875, 882, 893, 913, 930, 937, 937, 938, 948], "ζ = 1/4*": [47, 50, 87, 92, 105, 112, 113, 118, 131, 132, 150, 159, 159, 163, 165, 170, 180, 181, 195, 210, 214, 215, 217, 222, 233, 235, 239, 242, 260, 261, 263, 265, 268, 268, 273, 274, 293, 300, 300, 301, 307, 310, 311, 315, 323, 332, 339, 364, 387, 393, 398, 398, 410, 419, 424, 437, 478, 503, 504, 513, 528, 544, 545, 545, 547, 553, 557, 568, 811, 814, 817, 819, 842, 844, 847, 859, 898, 906, 920, 928, 935, 937, 937, 946], "ζ = 1/2": [89, 89, 99, 99, 107, 107, 120, 120, 129, 129, 142, 142, 163, 163, 166, 166, 186, 186, 209, 209, 213, 213, 227, 227, 230, 230, 250, 250, 255, 255, 267, 267, 269, 269, 275, 275, 294, 294, 301, 301, 302, 302, 309, 309, 317, 317, 346, 346, 393, 393, 401, 401, 414, 414, 427, 427, 494, 494, 510, 510, 538, 538, 544, 544, 555, 555, 557, 557, 813, 813, 819, 819, 842, 842, 844, 844, 918, 918, 922, 922, 933, 933, 941, 941]}, "(0, 0, ζ)": {"ζ = 0": [0, 0, 0, 73, 102, 119, 120, 130, 131, 134, 134, 136, 163, 169, 169, 169, 189, 192, 194, 195, 201, 207, 222, 223, 230, 235, 247, 247, 249, 255, 264, 264, 266, 275, 276, 281, 288, 290, 293, 307, 309, 317, 320, 328, 331, 335, 339, 382, 387, 392, 393, 394, 411, 413, 429, 440, 473, 477, 501, 502, 515, 544, 547, 549, 551, 559, 572, 580, 810, 814, 816, 819, 843, 848, 854, 867, 875, 882, 893, 919, 930, 937, 937, 1017], "ζ = 1/4*": [66, 66, 82, 100, 111, 118, 118, 125, 128, 129, 141, 143, 156, 164, 177, 178, 182, 190, 195, 200, 206, 209, 217, 224, 226, 227, 227, 229, 233, 240, 242, 257, 258, 265, 266, 274, 274, 284, 290, 306, 316, 319, 319, 320, 325, 331, 338, 374, 391, 394, 412, 412, 434, 435, 442, 451, 478, 481, 495, 496, 514, 515, 538, 541, 553, 557, 568, 576, 814, 814, 817, 823, 847, 851, 854, 869, 876, 880, 888, 891, 941, 946, 971, 1015], "ζ = 1/2": [93, 93, 105, 105, 109, 109, 128, 128, 133, 133, 145, 145, 147, 147, 176, 176, 186, 186, 189, 189, 208, 208, 212, 212, 221, 221, 226, 226, 237, 237, 237, 237, 247, 247, 258, 258, 277, 277, 301, 301, 316, 316, 320, 320, 328, 328, 349, 349, 400, 400, 420, 420, 445, 445, 465, 465, 490, 490, 495, 495, 505, 505, 522, 522, 550, 550, 569, 569, 815, 815, 822, 822, 852, 852, 865, 865, 875, 875, 881, 881, 951, 951, 1004, 1004]}}, "density_of_states": {"bin_width_cm-1": 100, "percent_of_modes": [4, 20, 24, 12, 12, 10, 0, 0, 13, 6, 0]}, "mean_frequency_cm-1": 407, "mean_frequency_by_element_cm-1": {"Ca": 230, "Mn": 182, "Si": 579, "O": 465}, "debye_temperature_of_the_mean_frequency_K": 781, "widest_gap_cm-1": 230, "branch_groups": [{"branches": 56, "range_cm-1": [0, 465], "kinetic_energy_percent": {"O": 50, "Mn": 21, "Ca": 21}}, {"branches": 12, "range_cm-1": [473, 580], "kinetic_energy_percent": {"O": 80, "Si": 17}}, {"branches": 4, "range_cm-1": [810, 823], "kinetic_energy_percent": {"O": 91}}, {"branches": 12, "range_cm-1": [842, 1017], "kinetic_energy_percent": {"O": 58, "Si": 42}}], "zero_point_energy_meV_per_atom": 75.7, "vibrational_free_energy_meV_per_atom": {"50 K": 76, "100 K": 74, "200 K": 66, "298 K": 51, "600 K": -29, "1000 K": -189}, "vibrational_entropy_J_per_K_mol_atoms": {"50 K": 0.8, "100 K": 4.0, "200 K": 11.4, "298 K": 17.9, "600 K": 32.2, "1000 K": 44.2}, "isochoric_heat_capacity_J_per_K_mol_atoms": {"50 K": 2.2, "100 K": 7.3, "200 K": 14.3, "298 K": 18.0, "600 K": 22.5, "1000 K": 24.0}, "isochoric_specific_heat_at_298_K_J_per_g_K": 0.674, "mean_on_site_force_constant_N_per_m": {"Ca": 143, "Mn": 136, "Si": 718, "O": 262}, "rms_displacement_along_one_axis_at_298_K_Å": {"Ca": 0.078, "Mn": 0.087, "Si": 0.068, "O": 0.084}, "rms_displacement_along_one_axis_at_0_K_Å": {"Ca": 0.046, "Mn": 0.046, "Si": 0.042, "O": 0.056}, "rms_displacement_by_axis_at_298_K_Å": {"Ca": {"a": 0.075, "b": 0.076, "c": 0.083}, "Mn": {"a": 0.098, "b": 0.082, "c": 0.081}, "Si": {"a": 0.073, "b": 0.07, "c": 0.061}, "O": {"a": 0.089, "b": 0.084, "c": 0.079}}}, "ground_state": {"method": "r²SCAN+U", "program": "dft", "energy_above_hull_meV_per_atom": 0, "magnetic_order": "antiferromagnetic"}, "notes_on_the_results": {"notes": ["The zone's boundary is listed only where a wave doubles the cell. The softest mode there has 38% of its kinetic energy on Mn, 32% on O, 17% on Ca and 14% on Si, and moves the atoms mostly along b.", "The forces are those of its calculated antiferromagnetic order at 0 K.", "The remaining notes are on the crystal's structure and ground state.", "In rougher runs, whose k-points may differ, another magnetic order lies only 1.9 meV per Mn above the one that is given, and has a gap in r²SCAN+U that is about 0.3 eV narrower."]}, "run_times": {"this_property": ["r²SCAN+U single point, 113 runs (spin-polarised): from 23 s (28 atoms, 64 k-points) to 83 s (56 atoms, 32 k-points) on 16 vCPUs, summing to 1.7 h.", "PBEsol+U single point (28 atoms, 24 k-points, spin-polarised): 20 s on 4 vCPUs (AMD EPYC).", "PBEsol+U single point (28 atoms, 120 k-points, spin-polarised): 19 s on 16 vCPUs (AMD EPYC).", "PBEsol+U relaxation (28 atoms, 24 k-points, spin-polarised, 5 steps): 17 s on 16 vCPUs (AMD EPYC).", "PBEsol+U single point with band energies, 2 runs (28 atoms, 120 k-points, spin-polarised): 25 s (bands at 19 k-points) and 41 s (bands at 89 k-points) on 16 vCPUs (AMD EPYC).", "PBEsol+U DFPT permittivity and Born charges with their ground state (28 atoms, 24 k-points, further k-points of its own for the field's response, spin-polarised): 61 s on 16 vCPUs (AMD EPYC).", "phonopy, phonon spectrum and thermal properties from given force constants (28 atoms): 7 s on 4 vCPUs (AMD EPYC).", "phonopy, phonon density of states from given force constants (28 atoms): 3 s on 4 vCPUs (AMD EPYC).", "phonopy, phonon dispersion from given force constants (28 atoms): 2 s on 4 vCPUs (AMD EPYC).", "Together these used 29 vCPU-hours."]}}